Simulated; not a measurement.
{"formula": "Na2MgNiF6", "space_group": "P2_1/c", "property": "band gap", "method": {"name": "HSE06, without phonons or spin–orbit coupling", "program": "dft", "known_error": "In our tests on 44 magnetic insulators of 3d metals, HSE06 missed the measured gap, mostly an edge of absorption, by 0.7 eV on average, and was usually too wide."}, "notes": ["Excitations within a partly filled d shell can absorb light far below this gap.", "Coordinates of k are in the reciprocal axes of the conventional cell.", "The remaining notes are on the crystal's structure and ground state.", "r²SCAN+U can choose the wrong magnetic order, or give one to a crystal that really has none."], "caution": "The crystal's structure or ground state is in some doubt; see the notes after the results.", "structure": {"cell": {"a": 5.326, "b": 5.509, "c": 9.303, "beta": 124.8}, "sites": [["Na", "4e", 0.2658, 0.0565, 0.75], ["Mg", "2a", 0, 0, 0], ["Ni", "2d", 0.5, 0, 0.5], ["F", "4e", 0.148, 0.0333, 0.2482], ["F", "4e", 0.2493, 0.7042, 0.0526], ["F", "4e", 0.3511, 0.2003, 0.052]], "relaxed_in": "r²SCAN+U (U = 2.4 eV on Ni)", "starting_structure": "a calculated one from the Alexandria database"}, "values": {"band_gap_eV": 6.6, "gap_type": "direct", "valence_top_at": "zone-boundary point k = (0.5, 0.5, −0.5)", "conduction_bottom_at": "zone-boundary point k = (0.5, 0.5, −0.5)", "least_direct_gap_eV": 6.6, "sizes_of_the_largest_moments_within_atomic_spheres_μB": {"Ni": 1.77}}, "ground_state": {"method": "r²SCAN+U", "program": "dft", "energy_above_hull_meV_per_atom": 3, "band_gap_eV": 5.49, "magnetic_order": "antiferromagnetic", "kind_of_order_is_decided_in_this_method": false}, "notes_on_the_results": {"notes": ["The remaining notes are on the crystal's structure and ground state.", "The magnetic order is undecided, since the lowest states are too close to rank with confidence.", "The gap depends on the order: in r²SCAN+U and on the same k-points, another state, with a net moment of 2.0 μB per formula unit, has a gap that is 0.08 eV narrower."]}, "run_times": {"this_property": ["HSE06 single point with band energies (20 atoms, 24 k-points, bands at 5 k-points, spin-polarised): 95 s on 16 vCPUs (Intel Xeon)."]}}